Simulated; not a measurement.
{"formula": "Al2O3", "space_group": "Pna2_1", "property": "Bader charges", "method": {"name": "r²SCAN, with Bader's analysis of the density", "program": "our DFT code", "known_error": "In our tests on over 100 crystals, our DFT code's and VASP's mean charges of an element differed by 0.01 e in the median, and by about 0.3 e at most, in perchlorates, where our DFT code's match a calculation with all the electrons."}, "notes": ["A Bader charge is not an oxidation state: in a salt it's usually smaller, and in an alloy it also counts how the atoms share the space.", "Our own script averages the atoms' charges, and gives any maximum of the density on a bond between two like atoms of a non-metal or metalloid to those atoms.", "The remaining notes are on the crystal's structure and ground state.", "A real form can lie above another if it is made at high pressure or temperature. DFT can also misrank two forms, as r²SCAN puts rutile above anatase, and hcp Co above bcc.", "The gap in r²SCAN is typically 20 to 30% too narrow, by our tests."], "values": {"mean_charges_e": {"Al": 2.58, "O": -1.72}, "mean_basin_volumes_Å3": {"Al": 3.3, "O": 12.8}}, "structure": {"cell": {"a": 4.837, "b": 8.311, "c": 8.937}, "sites": [["Al", "4a", 0.1733, 0.0305, 0], ["Al", "4a", 0.1838, 0.66, 0.0098], ["Al", "4a", 0.1862, 0.346, 0.788], ["Al", "4a", 0.1771, 0.3476, 0.2007], ["O", "4a", 0.0206, 0.8243, 0.1288], ["O", "4a", 0.0214, 0.4881, 0.6353], ["O", "4a", 0.0186, 0.1685, 0.1411], ["O", "4a", 0.1566, 0.6686, 0.3742], ["O", "4a", 0.1568, 0.999, 0.4053], ["O", "4a", 0.1566, 0.3388, 0.3996]], "relaxed_in": "r²SCAN", "starting_structure": "a measured one from the Crystallography Open Database"}, "ground_state": {"method": "r²SCAN", "program": "our DFT code", "energy_above_hull_meV_per_atom": 24, "magnetic_order": "none"}, "notes_on_the_results": {"notes": ["The remaining notes are on the crystal's structure and ground state.", "The crystal lies 24 meV per atom above another structure of this formula, a measured one (COD 2300448) in space group R-3c."]}, "run_times": {"this_property": ["Our DFT code, r²SCAN single point with Bader charges (40 atoms, 108 k-points): 11 s on 16 vCPUs (AMD EPYC)."]}}